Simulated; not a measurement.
{"formula": "C6H16O4SSn", "space_group": "P-1", "property": "band gap", "method": {"name": "HSE06, without phonons or spin–orbit coupling, but for the values that name the coupling", "program": "dft"}, "notes": ["The change that spin–orbit coupling makes to the gap is from HSE06 made self-consistent with it.", "Coordinates of k are in the reciprocal axes of the conventional cell."], "structure": {"cell": {"a": 7.405, "b": 8.246, "c": 8.753, "alpha": 76.55, "beta": 89.25, "gamma": 88.69}, "sites": [["Sn", "2i", 0.0039, 0.2131, 0.4764], ["H", "2i", 0.0189, 0.8466, 0.8662], ["H", "2i", 0.025, 0.066, 0.8396], ["H", "2i", 0.2326, 0.4144, 0.0274], ["H", "2i", 0.2461, 0.7778, 0.3022], ["H", "2i", 0.25, 0.2232, 0.9664], ["H", "2i", 0.303, 0.6261, 0.4772], ["H", "2i", 0.2856, 0.1922, 0.2889], ["H", "2i", 0.2856, 0.3896, 0.3396], ["H", "2i", 0.3048, 0.9239, 0.9701], ["H", "2i", 0.342, 0.8417, 0.4658], ["H", "2i", 0.3588, 0.0537, 0.7831], ["H", "2i", 0.3458, 0.8343, 0.8077], ["H", "2i", 0.3636, 0.2073, 0.4777], ["H", "2i", 0.4506, 0.5445, 0.8142], ["H", "2i", 0.4633, 0.3585, 0.747], ["H", "2i", 0.4466, 0.6367, 0.0686], ["C", "2i", 0.0875, 0.9588, 0.8038], ["C", "2i", 0.2546, 0.7532, 0.4295], ["C", "2i", 0.262, 0.3584, 0.9281], ["C", "2i", 0.2681, 0.2563, 0.3841], ["C", "2i", 0.2866, 0.9424, 0.8434], ["C", "2i", 0.443, 0.4091, 0.8506], ["O", "2i", 0.062, 0.9795, 0.6384], ["O", "2i", 0.0916, 0.6104, 0.7552], ["O", "2i", 0.0866, 0.634, 0.1252], ["O", "2i", 0.122, 0.3603, 0.6559], ["S", "2i", 0.0805, 0.426, 0.7966]], "relaxed_in": "r²SCAN+rVV10", "starting_structure": "a measured one from the Crystallography Open Database"}, "values": {"band_gap_eV": 6.17, "gap_type": "indirect", "valence_top_at": "zone-boundary point k = (0.5, 0.5, 0)", "conduction_bottom_at": "Γ", "least_direct_gap_eV": 6.27, "least_direct_gap_at": "Γ", "band_gap_with_spin_orbit_eV": 6.17, "least_direct_gap_with_spin_orbit_eV": 6.27}, "ground_state": {"method": "r²SCAN+rVV10", "program": "dft", "energy_above_hull_meV_per_atom": 148, "band_gap_eV": 5.13, "band_gap_with_spin_orbit_eV": 5.14, "magnetic_order": "none"}, "notes_on_the_results": {"on_the_method": {"known_error": "In our tests on 19 crystals other than halides to which it gave over 6 eV, HSE06 missed the measured gap, mostly an edge of absorption, by 0.65 eV on average, and was usually too narrow."}}, "run_times": {"this_property": ["HSE06 single point with band energies (56 atoms, 12 k-points, bands at 6 k-points): 35 s on 16 vCPUs (AMD EPYC).", "HSE06 single point (56 atoms, 8 k-points): 17 s on 16 vCPUs (AMD EPYC).", "HSE06+SOC single point (56 atoms, 8 k-points): 3.0 min on 16 vCPUs (AMD EPYC).", "Together these used 61 vCPU-minutes."]}}